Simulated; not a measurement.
{"material": "amorphous SiO₂/largely crystalline HfO₂ with an oxide layer of 50% B and 50% Sr", "family": "dipole layers between amorphous silica and largely crystalline hafnia", "design": {"dopant": "B", "codopant": "Sr", "share": 50}, "added_cations_1e14_per_cm2": {"B": 3.63, "Sr": 3.63}, "method": "Learned potentials made this structure. NEP89 quenched the two films, and PET-MAD relaxed them, and then, with every mass set to 25 u, melted the middle of the stack at 5000 K, held it at 3200 K for 4.5 ps, cooled it to 1400 K in 9 ps and then to 100 K, and relaxed it. r²SCAN at 500 eV (PAW, Γ point, dipole correction) then relaxed it for up to 12 steps, towards 0.12 eV/Å. Atoms tagged 0 stayed where the potentials put them, and those tagged 2 moved as one body. The undoped stacks' and crystalline oxides' values were calculated beforehand in the DFT code, with the same PAW files. A threshold shift is the vacuum step of a blank, which is the same stack with a layer of HfO₂, less this stack's.", "check_against_measurements": "This method missed its check: for six elements, differences between mean shifts were 0.32 V off, where 0.25 was allowed and predicting no change gives 0.44. That supports a large change's direction, and not its size. The other quantities are unchecked. No measured shift was compared for B. Measured with Sr alone, in other stacks: the most negative of five caps of unknown dose (Kirsch et al., Applied Physics Letters, 2008), whose shifts were 0.25 to 0.6 V in size (Sivasubramani et al., VLSI Symposium 2007).", "limits": "There is no silicon channel, gate metal or fixed charge, and the layer was put at the interface by hand. The potentials have no explicit long-range electrostatics. PET-MAD's energies favour large dipoles more than r²SCAN's do, so it probably exaggerates differences between layers. The slab's free faces can set its gap. The melt's height is fixed by an assumed volume for each oxide, which the added thickness mostly repeats.", "note": "This is one small glass. Its step scatters from glass to glass by 0.6 to 1.2 V, depending on the layer, so only the mean of many is a prediction. A state's shares are as the DFT code divides it among the atoms, and another division would give other shares.", "zero_of_the_shifts": "The blank only adds HfO₂ to HfO₂, which should shift nothing, yet its vacuum step lies 0.26 ± 0.05 V from that of the stack with no layer, for an unknown cause. So the zero of these shifts is unsure by about that much, and those from the blank were mostly more negative than the measured ones.", "threshold_shift_of_all_cells_V": {"mean": -0.779, "standard_error": 0.09, "cells": 127, "mean_from_the_stack_with_no_layer": -0.516}, "r2SCAN": {"vacuum_step_hafnia_less_silica_eV": -1.559, "slab_gap_eV": 4.007, "highest_filled_state_shares": {"O": 0.94, "Si": 0.04, "Hf": 0.0, "B": 0.0, "Sr": 0.01}, "lowest_empty_state_shares": {"O": 0.4, "Si": 0.0, "Hf": 0.6, "B": 0.0, "Sr": 0.0}, "threshold_shift_V": 0.763, "largest_force_left_eV_per_angstrom": 0.074, "dopants": {"B": {"effective_coordination_number": 2.94, "oxygen_bond_angstrom": 1.37, "share_of_its_oxygens_on_Si": 0.3, "share_of_its_oxygens_on_Hf": 0.4}, "Sr": {"effective_coordination_number": 5.18, "oxygen_bond_angstrom": 2.509, "share_of_its_oxygens_on_Si": 0.35, "share_of_its_oxygens_on_Hf": 0.53}}, "Si_O_Si_bridges": 45, "oxygens_on_one_Si": 6, "O_O_bonds": 0}, "structure_from_the_learned_potentials": {"cell_angstrom": [10.5, 10.5, 29.0], "elements": "O Si O O Si O O O Si O O O Si Si O O Si O O Si Si Si O O O O O O O Si Si O O Si O Si Si O Si O O O O O O O Si O O Si O Si O Si O Si O O O Si O O O Si O O Si Si O O O O O O Hf O O Hf O Hf O Hf O O Hf O O O O O O Hf O O Hf Hf O O Hf O Hf O O O O O O Hf Hf Hf O Hf O Hf Hf O Hf O O O O Hf O O O Hf Hf O O Hf O O O Hf O O Hf O O O Hf O O O B O O O O O Sr Sr Sr O O O B O B O B Sr", "tags": "111010011110011110000000011011011100110100001000111110100110100100001011222122221211212122112121111122112111112221121122112212211222121112221221111111111111111111", "positions_angstrom": [[10.112, 6.252, 11.788], [1.243, 7.743, 14.18], [5.947, 6.144, 9.227], [5.727, 4.44, 7.403], [3.923, 8.242, 11.545], [9.86, 3.636, 6.003], [4.069, 10.345, 7.742], [7.331, 7.863, 10.448], [0.612, 1.928, 12.078], [6.772, 3.786, 9.692], [5.34, 7.902, 12.288], [3.89, 1.062, 5.399], [5.192, 7.603, 6.187], [6.122, 1.017, 11.027], [0.885, 4.859, 10.027], [3.2, 5.81, 9.282], [1.61, 6.133, 9.35], [2.062, 2.992, 5.752], [9.553, 6.292, 6.161], [6.739, 4.906, 8.56], [4.602, 10.347, 6.196], [10.162, 10.208, 6.629], [0.714, 2.523, 7.939], [4.682, 3.587, 5.315], [3.867, 2.398, 7.658], [7.713, 8.115, 13.127], [2.196, 1.55, 12.338], [0.279, 1.008, 5.832], [8.837, 2.23, 9.074], [8.442, 8.558, 9.493], [3.622, 2.554, 6.038], [1.242, 7.49, 10.191], [4.798, 1.414, 11.876], [6.832, 8.496, 11.873], [6.201, 0.14, 6.364], [4.479, 6.776, 9.031], [0.129, 7.757, 11.353], [0.4, 1.603, 10.46], [4.22, 1.172, 8.684], [3.127, 1.086, 9.882], [7.399, 4.626, 5.427], [4.439, 8.884, 5.489], [8.222, 4.952, 7.874], [5.248, 6.187, 5.393], [5.67, 1.138, 9.445], [1.017, 6.368, 7.869], [5.783, 4.693, 5.81], [9.318, 7.638, 8.497], [1.666, 6.169, 13.855], [10.406, 4.708, 11.316], [3.35, 9.718, 11.781], [3.334, 0.822, 11.484], [10.14, 1.146, 13.024], [8.778, 4.847, 6.327], [6.628, 10.064, 11.504], [7.301, 9.563, 6.867], [8.658, 9.953, 6.088], [0.592, 3.603, 12.3], [0.63, 8.424, 12.777], [10.303, 7.266, 7.253], [7.394, 1.963, 11.32], [10.142, 0.188, 8.183], [4.367, 7.405, 7.558], [8.046, 2.99, 10.26], [7.586, 9.566, 8.469], [0.325, 8.695, 6.599], [10.347, 1.604, 8.95], [0.586, 2.57, 6.324], [8.966, 4.093, 10.967], [6.732, 8.081, 6.464], [9.58, 8.852, 10.699], [4.267, 8.054, 9.992], [8.768, 9.482, 21.671], [5.269, 6.759, 21.87], [1.77, 8.233, 23.256], [6.678, 7.193, 16.239], [3.511, 1.838, 23.679], [0.016, 0.397, 22.149], [5.262, 4.23, 21.673], [0.016, 5.646, 22.156], [5.396, 4.012, 14.99], [5.271, 8.232, 23.26], [3.475, 5.381, 19.977], [1.59, 2.649, 17.953], [7.017, 0.395, 22.157], [5.254, 5.227, 17.974], [7.015, 1.835, 23.685], [6.938, 5.439, 20.025], [0.019, 9.528, 23.623], [1.767, 6.759, 21.868], [0.06, 5.359, 19.954], [8.813, 4.195, 19.517], [1.766, 1.509, 21.864], [7.03, 0.185, 20.014], [8.763, 2.982, 23.26], [1.627, 9.328, 19.54], [3.517, 10.347, 19.942], [2.906, 7.129, 12.103], [7.195, 1.484, 18.332], [3.774, 5.244, 13.276], [1.763, 2.981, 23.257], [7.022, 9.529, 23.633], [5.252, 0.216, 18.008], [0.001, 2.886, 19.93], [3.518, 7.089, 23.679], [3.555, 2.797, 19.562], [7.074, 2.912, 19.805], [5.306, 3.924, 19.532], [10.492, 1.542, 18.479], [3.516, 6.408, 18.12], [0.015, 1.834, 23.681], [3.517, 5.646, 22.154], [8.768, 6.759, 21.869], [3.351, 1.392, 18.104], [1.706, 4.075, 19.493], [8.766, 1.512, 21.867], [6.812, 6.529, 18.211], [7.307, 8.255, 19.13], [3.521, 9.531, 23.631], [0.02, 7.086, 23.684], [8.865, 2.73, 18.006], [8.836, 9.398, 19.605], [5.274, 9.48, 21.674], [5.267, 1.508, 21.871], [4.972, 7.722, 18.682], [8.77, 8.233, 23.257], [7.016, 5.644, 22.158], [2.281, 7.903, 18.404], [1.953, 5.165, 17.745], [3.516, 0.395, 22.154], [7.006, 4.277, 23.634], [1.773, 9.48, 21.67], [1.664, 0.175, 18.053], [5.263, 2.983, 23.259], [3.612, 6.71, 16.044], [10.374, 8.257, 19.324], [5.377, 9.448, 19.509], [8.757, 4.232, 21.676], [7.021, 7.085, 23.685], [1.763, 4.23, 21.674], [5.406, 2.316, 15.76], [0.009, 4.277, 23.63], [3.512, 4.28, 23.631], [3.512, 1.981, 16.198], [2.837, 6.12, 13.033], [5.57, 2.682, 17.798], [7.085, 9.46, 15.75], [8.888, 0.172, 18.081], [5.771, 0.656, 14.589], [4.947, 8.532, 15.264], [2.779, 4.29, 15.299], [5.948, 6.067, 14.009], [9.254, 9.732, 14.034], [0.04, 0.218, 20.082], [2.694, 8.421, 14.617], [0.14, 7.937, 15.297], [3.719, 7.884, 15.354], [7.237, 1.285, 16.231], [6.674, 0.253, 15.478], [8.539, 5.553, 17.987], [6.217, 8.382, 15.779], [0.106, 6.775, 17.482]]}, "structure_after_r2SCAN": {"cell_angstrom": [10.5, 10.5, 29.0], "elements": "O Si O O Si O O O Si O O O Si Si O O Si O O Si Si Si O O O O O O O Si Si O O Si O Si Si O Si O O O O O O O Si O O Si O Si O Si O Si O O O Si O O O Si O O Si Si O O O O O O Hf O O Hf O Hf O Hf O O Hf O O O O O O Hf O O Hf Hf O O Hf O Hf O O O O O O Hf Hf Hf O Hf O Hf Hf O Hf O O O O Hf O O O Hf Hf O O Hf O O O Hf O O Hf O O O Hf O O O B O O O O O Sr Sr Sr O O O B O B O B Sr", "tags": "111010011110011110000000011011011100110100001000111110100110100100001011222122221211212122112121111122112111112221121122112212211222121112221221111111111111111111", "positions_angstrom": [[10.137, 6.3, 11.801], [1.409, 7.905, 14.134], [5.951, 6.146, 9.229], [5.727, 4.44, 7.403], [3.97, 8.288, 11.52], [9.86, 3.636, 6.003], [4.069, 10.345, 7.742], [7.356, 7.88, 10.448], [0.641, 1.987, 12.066], [6.772, 3.799, 9.699], [5.383, 7.978, 12.278], [3.89, 1.062, 5.399], [5.192, 7.603, 6.187], [6.13, 1.073, 11.017], [0.871, 4.887, 10.013], [3.204, 5.812, 9.287], [1.619, 6.147, 9.342], [2.062, 2.992, 5.752], [9.553, 6.292, 6.161], [6.739, 4.906, 8.56], [4.602, 10.347, 6.196], [10.162, 10.208, 6.629], [0.714, 2.523, 7.939], [4.682, 3.587, 5.315], [3.867, 2.398, 7.658], [7.763, 8.208, 13.1], [2.217, 1.597, 12.319], [0.279, 1.008, 5.832], [8.844, 2.245, 9.087], [8.459, 8.573, 9.486], [3.622, 2.554, 6.038], [1.261, 7.51, 10.17], [4.808, 1.466, 11.864], [6.865, 8.569, 11.849], [6.201, 0.14, 6.364], [4.479, 6.776, 9.031], [0.165, 7.797, 11.334], [0.403, 1.618, 10.46], [4.22, 1.172, 8.684], [3.127, 1.106, 9.873], [7.399, 4.626, 5.427], [4.439, 8.884, 5.489], [8.222, 4.952, 7.874], [5.248, 6.187, 5.393], [5.674, 1.173, 9.436], [1.017, 6.368, 7.869], [5.783, 4.693, 5.81], [9.318, 7.638, 8.497], [1.801, 6.31, 13.902], [10.41, 4.755, 11.307], [3.384, 9.76, 11.75], [3.35, 0.861, 11.471], [10.178, 1.237, 13.043], [8.778, 4.847, 6.327], [6.656, 10.118, 11.448], [7.301, 9.563, 6.867], [8.658, 9.953, 6.088], [0.597, 3.654, 12.278], [0.714, 8.49, 12.722], [10.303, 7.266, 7.253], [7.401, 2.017, 11.338], [10.142, 0.188, 8.183], [4.367, 7.405, 7.558], [8.057, 3.021, 10.263], [7.586, 9.566, 8.469], [0.325, 8.695, 6.599], [10.347, 1.604, 8.95], [0.586, 2.57, 6.324], [8.954, 4.154, 10.97], [6.732, 8.081, 6.464], [9.606, 8.883, 10.68], [4.297, 8.075, 9.969], [9.047, 9.848, 21.637], [5.547, 7.125, 21.836], [2.048, 8.599, 23.222], [6.848, 7.465, 16.163], [3.789, 2.204, 23.646], [0.294, 0.763, 22.116], [5.54, 4.596, 21.639], [0.294, 6.012, 22.123], [5.561, 4.284, 15.075], [5.55, 8.599, 23.226], [3.755, 5.741, 19.951], [1.888, 2.997, 17.94], [7.295, 0.761, 22.123], [5.531, 5.563, 17.947], [7.293, 2.201, 23.651], [7.217, 5.813, 19.984], [0.297, 9.894, 23.589], [2.045, 7.125, 21.834], [0.335, 5.729, 19.923], [9.082, 4.564, 19.475], [2.044, 1.875, 21.83], [7.306, 0.552, 19.975], [9.041, 3.348, 23.227], [1.896, 9.69, 19.512], [3.796, 10.723, 19.906], [2.963, 7.158, 12.053], [7.483, 1.844, 18.3], [3.932, 5.398, 13.341], [2.042, 3.347, 23.223], [7.3, 9.895, 23.599], [5.516, 0.519, 17.959], [0.269, 3.25, 19.889], [3.797, 7.455, 23.646], [3.828, 3.154, 19.568], [7.357, 3.278, 19.773], [5.581, 4.279, 19.505], [10.769, 1.908, 18.44], [3.8, 6.761, 18.09], [0.294, 2.2, 23.647], [3.795, 6.012, 22.121], [9.046, 7.126, 21.835], [3.629, 1.718, 18.126], [1.992, 4.427, 19.479], [9.044, 1.878, 21.834], [7.082, 6.883, 18.152], [7.591, 8.636, 19.027], [3.799, 9.897, 23.597], [0.298, 7.453, 23.65], [9.134, 3.095, 17.966], [9.112, 9.762, 19.568], [5.552, 9.846, 21.641], [5.545, 1.874, 21.837], [5.256, 8.057, 18.669], [9.048, 8.599, 23.224], [7.294, 6.01, 22.124], [2.572, 8.244, 18.432], [2.232, 5.506, 17.746], [3.794, 0.761, 22.12], [7.285, 4.643, 23.6], [2.051, 9.846, 21.636], [1.929, 0.516, 18.024], [5.541, 3.349, 23.225], [3.8, 7.029, 16.029], [10.648, 8.638, 19.275], [5.669, 9.793, 19.467], [9.036, 4.598, 21.642], [7.299, 7.451, 23.651], [2.042, 4.596, 21.64], [5.628, 2.568, 15.759], [0.287, 4.643, 23.596], [3.79, 4.646, 23.597], [3.749, 2.23, 16.197], [2.962, 6.224, 13.061], [5.802, 2.988, 17.801], [7.286, 9.718, 15.669], [9.177, 0.534, 18.047], [6.045, 0.962, 14.514], [5.124, 8.824, 15.17], [2.984, 4.53, 15.409], [6.211, 6.177, 13.921], [9.347, 9.796, 14.002], [0.308, 0.592, 20.051], [2.874, 8.608, 14.473], [0.344, 8.177, 15.275], [3.913, 8.146, 15.256], [7.471, 1.538, 16.224], [6.913, 0.534, 15.429], [8.809, 5.908, 17.944], [6.395, 8.647, 15.675], [0.396, 7.099, 17.489]]}, "run_times": ["melt and quench of 2 cells with the learned potential PET-MAD, 64 runs (162 atoms): 2,868 to 6,389 s each on 4 vCPUs (AMD EPYC).", "r²SCAN relaxation, 128 runs (162 atoms): 114 to 1,656 s each on 16 vCPUs (AMD EPYC, Intel Xeon).", "HSE06 single point, 4 runs (162 atoms): 556 to 766 s each on 16 vCPUs (AMD EPYC, Intel Xeon)."]}